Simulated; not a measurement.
{"formula": "MgZn2TeO6", "space_group": "C2/c", "property": "electric field gradients and quadrupole couplings", "method": {"name": "r²SCAN", "program": "dft", "known_error": "In our tests on 74 crystals, 83 quadrupole couplings of various elements lay typically 10% from the measured ones, and within 25% four times in five, though small ones can be far off."}, "notes": ["The gradients are for atoms at rest. Vzz is the tensor's principal value of largest size. A coupling is the size of eQVzz/h, for the isotope's tabulated quadrupole moment Q (Stone, IAEA, INDC(NDS)-0833, 2021). A site's number counts its element's sites in the structure's order.", "Spin–orbit coupling is left out, which can move the gradients at and beside Te. In our tests it moved some heavy elements' by next to nothing, and Bi's in Bi₂Se₃ by over half.", "The remaining notes are on the crystal's structure and ground state.", "The gap of an oxide of Zn, Cd, In or tetravalent Sn in r²SCAN is often half the real one."], "caution": "The crystal's structure or ground state is in some doubt; see the notes after the results.", "structure": {"cell": {"a": 10.676, "b": 8.865, "c": 5.637, "beta": 110.11}, "sites": [["Mg", "4e", 0, 0.0944, 0.25], ["Zn", "8f", 0.2052, 0.4227, 0.1463], ["Te", "4e", 0, 0.7435, 0.25], ["O", "8f", 0.0877, 0.2493, 0.1061], ["O", "8f", 0.1054, 0.089, 0.6781], ["O", "8f", 0.1362, 0.4029, 0.7661]], "relaxed_in": "r²SCAN", "starting_structure": "a calculated one from the Alexandria database"}, "values": {"sites": {"Mg": {"Vzz_1e21_V_per_m2": 2.97, "asymmetry": 0.15, "isotope": "25Mg", "quadrupole_coupling_size_MHz": 14.3, "highest_NQR_line_MHz": 4.27}, "Zn": {"Vzz_1e21_V_per_m2": 6.11, "asymmetry": 0.62, "Vzz_axis": "at 84° to its shortest bond (to O)", "isotope": "67Zn", "quadrupole_coupling_size_MHz": 18.0, "highest_NQR_line_MHz": 5.09}, "Te": {"Vzz_1e21_V_per_m2": -10.8, "asymmetry": 0.09}, "O1": {"Vzz_1e21_V_per_m2": 11.6, "asymmetry": 0.55, "isotope": "17O", "quadrupole_coupling_size_MHz": 7.18, "highest_NQR_line_MHz": 2.05}, "O2": {"Vzz_1e21_V_per_m2": 9.04, "asymmetry": 0.46, "isotope": "17O", "quadrupole_coupling_size_MHz": 5.6, "highest_NQR_line_MHz": 1.62}, "O3": {"Vzz_1e21_V_per_m2": 12.7, "asymmetry": 0.53, "isotope": "17O", "quadrupole_coupling_size_MHz": 7.86, "highest_NQR_line_MHz": 2.25}}}, "ground_state": {"method": "r²SCAN", "program": "dft", "energy_above_hull_meV_per_atom": 89, "magnetic_order": "none"}, "notes_on_the_results": {"notes": ["The remaining notes are on the crystal's structure and ground state.", "The crystal lies 89 meV per atom above another structure of this formula, one built by analogy with a form of Zn₂CoTeO₆, in space group C2/c too but with its atoms arranged differently."]}, "run_times": {"this_property": ["r²SCAN single point with electric field gradients (20 atoms, 168 k-points): 9 s on 16 vCPUs (AMD EPYC)."]}}